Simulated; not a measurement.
{"formula": "YRuSb2", "space_group": "P4/nmm", "property": "Mössbauer parameters", "of": {"nucleus": "121Sb"}, "method": {"name": "r²SCAN", "program": "dft", "known_error": "In our tests its isomer shifts missed 16 measured ones by 0.5 mm/s on average, and its quadrupole couplings missed 83 measured ones of various elements, three of them Sb's, by 10% in the median."}, "notes": ["The parameters are for atoms at rest. Velocities are for the γ ray of 37.13 keV. The coupling is eQVzz, for the ground level's tabulated quadrupole moment Q of −543 mb (Stone, IAEA, INDC(NDS)-0833, 2021). A site's number counts its element's sites in the structure's order.", "The isomer shift is against InSb, from the density at the nucleus by a straight line that is fitted to the measured shifts of 16 sites. In our tests that line put InSb itself at +0.47 mm/s, and not at zero. How well it ranks similar crystals hasn't been tested.", "Spin–orbit coupling is left out, which can move the gradients at and beside Sb. In our tests it moved some heavy elements' by next to nothing, and Bi's in Bi₂Se₃ by over half."], "structure": {"origin_choice": 2, "cell": {"a": 4.384, "c": 9.589}, "sites": [["Y", "2c", 0.25, 0.25, 0.244], ["Ru", "2a", 0.75, 0.25, 0], ["Sb", "2b", 0.75, 0.25, 0.5], ["Sb", "2c", 0.25, 0.25, 0.8515]], "relaxed_in": "r²SCAN", "starting_structure": "a calculated one from the Alexandria database"}, "values": {"sites": {"Sb1": {"isomer_shift_mm_per_s": -1.23, "quadrupole_coupling_mm_per_s": 14.16, "Vzz_1e21_V_per_m2": -32.3, "asymmetry": 0, "Vzz_axis": "along c"}, "Sb2": {"isomer_shift_mm_per_s": 1.52, "quadrupole_coupling_mm_per_s": 0.61, "Vzz_1e21_V_per_m2": -1.39, "asymmetry": 0, "Vzz_axis": "along c"}}, "mean_isomer_shift_mm_per_s": 0.14}, "ground_state": {"method": "r²SCAN", "program": "dft", "energy_above_hull_meV_per_atom": 83, "magnetic_order": "none"}, "notes_on_the_results": {"notes": ["By Löwdin's projections, Sb1's valence shell holds 1.69 s and 3.44 p electrons, of which the p orbital along the axis of Vzz holds 1.38 electrons, and the two across it 1.03 each on average; Sb2's valence shell holds 1.51 s and 3.45 p electrons, of which the p orbital along the axis of Vzz holds 1.16 electrons, and the two across it 1.14 each on average. These counts move charge from anions to cations, so they compare only between sites with like neighbours, and to about 0.03 electron. In our tests such counts followed large changes of a gradient, but not always those of about 10%. In a few test crystals an s electron was worth about −19 mm/s of shift, and a p electron +1."]}, "run_times": {"this_property": ["r²SCAN single point with electric field gradients (8 atoms, 2,028 k-points): 7 s on 16 vCPUs (AMD EPYC).", "r²SCAN single point with electric field gradients (8 atoms, 1,024 k-points): 19 s on 4 vCPUs (AMD EPYC).", "r²SCAN single point (8 atoms, 486 k-points): 20 s on 4 vCPUs (AMD EPYC).", "Together these used 4.5 vCPU-minutes."]}}